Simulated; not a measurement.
{"formula": "CsV(C2O4)2·6H2O", "space_group": "C2/m", "property": "magnetic ground state among collinear orders", "method": {"name": "r²SCAN+U+rVV10 (U = 1 eV on V)", "program": "dft", "known_error": "On oxides and halides with a U in our tests, it told rightly whether a magnet has a net moment or is an antiferromagnet in 158 of 184, missed measured ordered moments by 0.3 μB on average, and gave an order to 10 of 11 that really have none. Its competing phases and elements may have used any of our builds. Put on one zero, their energies agreed within 0.13 meV per atom in nine of ten, but about one magnetic run in fifty ended in another state."}, "notes": ["The moments are spins alone, and a site's is that within a sphere whose radius is about 0.4 of its atom's shortest bond.", "In our tests on oxides, the gap in r²SCAN with a U missed measured ones by 0.5 eV on average, and was about as often too wide as too narrow."], "caution": "Some of these results are doubtful; see the notes after them.", "values": {"magnetic_order": "ferromagnetic", "kind_of_order_is_decided_in_this_method": false, "net_moment_μB_per_formula_unit": 2.0, "magnetisation_T": 0.071, "site_moments_μB": {"V": 1.52}}, "structure": {"cell": {"a": 8.809, "b": 7.402, "c": 10.278, "beta": 100.51}, "sites": [["Cs", "2a", 0, 0, 0], ["V", "2d", 0, 0.5, 0.5], ["H", "4i", 0.1975, 0, 0.4758], ["H", "4i", 0.2814, 0, 0.6407], ["H", "8j", 0.0051, 0.107, 0.3427], ["H", "8j", 0.2328, 0.3931, 0.1706], ["C", "8j", 0.1314, 0.3958, 0.762], ["O", "4i", 0.0705, 0, 0.342], ["O", "4i", 0.2937, 0, 0.5447], ["O", "4i", 0.3115, 0, 0.7939], ["O", "8j", 0.073, 0.3248, 0.6499], ["O", "8j", 0.186, 0.312, 0.8631]], "relaxed_in": "r²SCAN+U+rVV10 (U = 1 eV on V)", "starting_structure": "a calculated one from the Materials Project"}, "ground_state": {"method": "r²SCAN+U+rVV10", "program": "dft", "energy_above_hull_meV_per_atom": 26}, "notes_on_the_results": {"notes": ["The lowest orders that were compared lie within 1 meV per magnetic atom of each other, so in this method the crystal would order only below about 10 K, if at all, unless other pairs of spins couple more strongly.", "The crystal's relaxation began in space group C2 with 32 atoms in the primitive cell, and ended within 0.03 Å of the higher symmetry of space group C2/m.", "The magnetic order is undecided, since the lowest states are too close to rank with confidence. One of them has opposed spins and no net moment, and the values are for another.", "This is the lowest state found from seven collinear starts. With the two compared states relaxed and with the full k-points, the best other state, in which the share of V–V pairs that are opposed is none at 5.75 Å and all at 10.28 Å, lies within 0.1 meV per V of it.", "The electrons with a U may settle in several states, and this is the lowest that a search found in this cell."]}}